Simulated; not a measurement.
{"formula": "Mn6O11F", "space_group": "P1", "property": "band gap", "method": {"name": "HSE06, without phonons or spin–orbit coupling", "program": "dft", "known_error": "In our tests on 44 magnetic insulators of 3d metals, HSE06 missed the measured gap, mostly an edge of absorption, by 0.7 eV on average, and was usually too wide."}, "notes": ["HSE06 can hold up moments and open a false gap in a compound that is really a metal, as many with one d electron or a mixed valence are.", "The remaining notes are on the crystal's structure and ground state.", "r²SCAN+U can choose the wrong magnetic order, or give one to a crystal that really has none."], "caution": "The crystal's structure or ground state is in some doubt; see the notes after the results.", "structure": {"cell": {"a": 4.455, "b": 5.294, "c": 7.296, "alpha": 85.65, "beta": 89.03, "gamma": 88.71}, "sites": [["Mn", "1a", 0, 0, 0], ["Mn", "1a", 0.0022, 0.667, 0.3355], ["Mn", "1a", 0.0168, 0.3438, 0.6729], ["Mn", "1a", 0.4858, 0.1657, 0.3209], ["Mn", "1a", 0.498, 0.8268, 0.6708], ["Mn", "1a", 0.5128, 0.5067, 0.0055], ["O", "1a", 0.1948, 0.7061, 0.1033], ["O", "1a", 0.1962, 0.0337, 0.7703], ["O", "1a", 0.1949, 0.3702, 0.4317], ["O", "1a", 0.307, 0.206, 0.0991], ["O", "1a", 0.3047, 0.8703, 0.434], ["O", "1a", 0.3266, 0.5435, 0.7753], ["O", "1a", 0.6946, 0.4617, 0.2361], ["O", "1a", 0.6994, 0.8003, 0.9008], ["O", "1a", 0.809, 0.2972, 0.9021], ["O", "1a", 0.8114, 0.6393, 0.5663], ["O", "1a", 0.8056, 0.9639, 0.232], ["F", "1a", 0.6832, 0.1363, 0.5569]], "relaxed_in": "r²SCAN+U (U = 1.7 eV on Mn)", "starting_structure": "a calculated one from the Materials Project"}, "values": {"band_gap_eV": 1.46, "gap_type": null, "least_direct_gap_eV": null, "sizes_of_the_largest_moments_within_atomic_spheres_μB": {"Mn": 3.23}}, "ground_state": {"method": "r²SCAN+U", "program": "dft", "energy_above_hull_meV_per_atom": 30, "band_gap_eV": 0.51, "magnetic_order": "antiferromagnetic", "kind_of_order_is_decided_in_this_method": false}, "notes_on_the_results": {"notes": ["Whether the gap is direct is left open, since the calculated cell, of 36 atoms, is nearly 6 copies of a smaller one, whose bands it folds together.", "The remaining notes are on the crystal's structure and ground state.", "The magnetic order is undecided, since the lowest states are too close to rank with confidence.", "Against the structure on which the magnetic orders were first compared, the lowest one's relaxation shifts atoms by up to 0.09 Å."]}, "run_times": {"this_property": ["HSE06 single point with band energies (36 atoms, 24 k-points, bands at 6 k-points, spin-polarised): 4.0 min on 16 vCPUs (Intel Xeon)."]}}